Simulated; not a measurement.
{"formula": "KCu2NbSe4", "space_group": "Ama2", "property": "point defect", "of": {"defect": "W on Nb's site"}, "method": {"name": "r²SCAN+rVV10 supercell at one k-point, searched from several starting structures in PBEsol, corrected for its size, and set against HSE06's band edges", "program": "VASP 6.6.1, with our DFT code for the band edges and the permittivity, and pydefect 0.10.1 for the correction"}, "notes": ["Charges from +1 to −1 were calculated, in a supercell of 48 atoms whose images lie 9.5 Å apart. There, at one mean-value k-point, away from Γ, VASP relaxed twelve defect structures with PBEsol, and then, with r²SCAN+rVV10, the best at each charge that the defect held. A relaxation stops, often at its first step in the second functional, once it is predicted to gain under 4 meV more in the first or 8 meV in the second, and that gain is counted. One that runs out of steps may have up to 50 meV left. The size correction (after Kumagai and Oba) uses a static permittivity of 8.4 to 14.1 by axis.", "Where W has a partly filled d or f shell, its levels are less sure, since r²SCAN misplaces such a shell.", "Each charge's spin was chosen at a k-point that splits degenerate levels, and in PBEsol unless another came close there, so a higher one may be the true one. Only the nearest neighbours are listed, so longer bonds may be left out.", "Spin–orbit coupling is left out, though it is strong in the 5d shell of W, so any level or spin that involves that shell is less sure.", "The remaining notes are on the crystal's structure and ground state.", "r²SCAN+rVV10 puts Cu's and Ag's filled d levels too high, so such a compound's gap is typically 0.6 to 1.1 eV too narrow, and can close."], "caution": "Some of these results are doubtful; see the notes after them.", "structure": {"cell": {"a": 7.62, "b": 18.814, "c": 5.639}, "sites": [["K", "4b", 0.25, 0.1822, 0], ["Cu", "4a", 0, 0, 0.2634], ["Cu", "4b", 0.25, 0.3929, 0.2453], ["Nb", "4b", 0.25, 0.3895, 0.7454], ["Se", "4b", 0.25, 0.2868, 0.4904], ["Se", "4b", 0.25, 0.4972, 0.4972], ["Se", "8c", 0.0089, 0.1076, 0.4964]], "relaxed_in": "r²SCAN+rVV10", "starting_structure": "a measured one from the Crystallography Open Database"}, "values": {"host_band_gap_eV": 2.21, "stable_charges": [1, 0, -1], "transition_levels": [{"charges": "+1/0", "above_valence_band_eV": 1.36, "below_conduction_band_eV": 0.85, "kind": "electron localised at the defect"}, {"charges": "0/-1", "above_valence_band_eV": null, "below_conduction_band_eV": null}], "formation_energy_with_fermi_level_at_valence_band_top_eV": {"+1": -0.51, "0": 0.85, "-1": 2.94}, "formation_energy_with_fermi_level_in_mid_gap_eV": 0.6, "growth_for_these_energies": {"favours_the_defect": "most", "chemical_potentials_from_elements_at_0_K_eV": {"W": -0.71, "Nb": -2.36}, "in_equilibrium_with": ["solid WSe₂ from the Materials Project", "solid KCu₂Se₂ from the Materials Project"]}, "unpaired_electrons": {"+1": 0, "0": 1, "-1": 2}, "capture_of_a_carrier": {"charge_before": 0, "captures": "hole", "zero_phonon_line_eV": 1.36, "relaxation_energy_eV": 0.18, "mean_phonon_energy_meV": 27, "huang_rhys_factor": 6.8, "classical_barrier_to_nonradiative_capture_eV": 1.89, "emission_peak_if_radiative_eV": 1.18, "emission_width_at_300_K_eV": 0.24}}, "ground_state": {"method": "r²SCAN+rVV10", "program": "our DFT code", "energy_above_hull_meV_per_atom": 0, "magnetic_order": "none"}, "notes_on_the_results": {"notes": ["Aligned by the mean electrostatic potential, HSE06's valence-band top lies 0.42 eV below r²SCAN+rVV10's, and its conduction-band bottom 0.21 eV above r²SCAN+rVV10's, whose gap is 1.59 eV with the supercell's settings. Unless it is said below, a deep level stays put while those edges move, so its depth changes by that edge's shift.", "At the level (+1/0) the electron is localised on a single W (one with 4 Se neighbours). Its energy is taken from the orbital that it fills, in the distorted cell with that orbital empty, since r²SCAN would spread it out, and moves with the conduction-band bottom from r²SCAN to HSE06. The level (0/−1) isn't settled, since if the localised electron comes out too deep, it comes out too near the conduction band. The crossing (+1/−1) doesn't depend on that, and lies 1.72 eV above the valence-band top.", "At a charge of +1, it has 4 Se at 2.33 to 2.40 Å and 4 Cu at 2.78 Å, where Nb had 4 Se at 2.41 to 2.46 Å and 4 Cu at 2.82 Å. At a charge of −1, with two unpaired electrons and 63% of the atoms' spin on one W, it has 4 Se at 2.40 to 2.45 Å and 4 Cu at 2.79 to 2.82 Å, where Nb had 4 Se at 2.41 to 2.46 Å and 4 Cu at 2.82 Å. At a charge of 0 the defect has the localised electron. 57% of its orbital is on one W, with 6% on one Cu nearby. The W's 4 bonds to Se, of 2.33 to 2.40 Å, lengthen by 0.04 Å. Farther out, one K at 4.49 Å moves most, by 0.20 Å inwards.", "At a charge of 0 the defect can capture a hole from the valence-band top, which frees 1.36 eV. The atoms then move, by 2.2 amu^½ Å in mass-weighted distance, and give 0.18 eV to phonons, so the emission peaks at 1.18 eV. Of that relaxation, 0.10 eV is the correction for the cell's size, mostly for the ions' polarisation beyond it. The motion and its forces are only those within the cell. By the forces that set off that motion, the phonons' mean energy is 27 meV, and so the Huang–Rhys factor is 6.8. That makes the band 0.17 eV wide at half its height in the cold, and 0.24 eV at 300 K. The two states' parabolas cross 1.9 eV up, which is the classical barrier to capture without light. Any error in HSE06's gap passes into these energies. Stiff modes rule the phonons' mean energy, so the Huang–Rhys factor is a lower bound. This isn't the light of a transition within W's own d or f shells, which wasn't calculated. In our tests in GaN, this method's emission peaks were 0.15 to 0.9 eV too low.", "These numbers aren't settled, and are only for information. Counted from the valence-band top, the runs put the level (0/−1) at 2.08 eV.", "With the Fermi level less than 0.51 eV above the valence-band top its energy is below zero, so it would form until it had pushed the Fermi level back."], "on_the_method": {"known_error": "Twenty donors' levels were 0.15 eV from measured ones on average, but the seven deeper than 0.1 eV were 0.4 off and the worst 1.4; formation energies were 0.5 eV off for Schottky and Frenkel pairs, nearly all in halides, and a like calculation of neutral oxygen vacancies was 0.8 eV off."}}, "run_times": {"this_property": ["Our DFT code, r²SCAN single point, 2 runs (16 atoms): 21 s (24 k-points) and 43 s (120 k-points) on 4 vCPUs (AMD EPYC).", "Our DFT code, r²SCAN single point with band energies (16 atoms, 24 k-points, bands at 50 k-points): 20 s on 16 vCPUs (AMD EPYC).", "Our DFT code, r²SCAN single point with band energies (16 atoms, 24 k-points, bands at 18 k-points): 38 s on 4 vCPUs (AMD EPYC).", "Our DFT code, HSE06 single point with band energies (16 atoms, 36 k-points, bands at 3 k-points): 4.2 min on 16 vCPUs (AMD EPYC).", "Our DFT code, r²SCAN single point with band energies (16 atoms, 48 k-points, bands at 4 k-points): 33 s on 4 vCPUs (Intel Xeon).", "Our DFT code, r²SCAN DFPT Γ-point phonons, permittivity and Born charges with their ground state (16 atoms, 48 k-points, further k-points of its own for the field's response): 1.9 min on 16 vCPUs (AMD EPYC).", "Our DFT code, r²SCAN DFPT Γ-point phonons with their ground state (16 atoms, 162 k-points): 2.4 min on 16 vCPUs (AMD EPYC).", "pydefect, finite-size charge corrections, 18 runs: 2 to 4 s each on 4 vCPUs (AMD EPYC), summing to 58 s.", "Its runs, timed or not, include those on the perfect crystal, and any on an element, but not those behind its hull of competing phases."]}}